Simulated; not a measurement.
{"formula": "ZrB2", "space_group": "P6/mmm", "property": "lattice thermal conductivity", "of": {"temperature_K": 600}, "method": {"name": "the phonons' Boltzmann equation with three-phonon, four-phonon and isotope scattering but none by electrons, and wave-like tunnelling between branches, on forces from r²SCAN", "program": "The DFT code, phono3py 4.13 and FourPhonon 1.3, with our own scripts for the force constants", "known_error": "In our test on six metals, against the lattice's part in published calculations that have the electrons' scattering, three came within 15% and three were about 2 to 4 times too high, and four carbides and nitrides that we checked for their high values were 4 to 9 times too high."}, "notes": ["The conductivity is a mean over directions, for the perfect lattice as it is at 0 K, whether or not that survives to this temperature.", "The force constants were fitted to the forces in 78 randomly displaced supercells, without the long-range forces of Born charges, which need a gap.", "In r²SCAN the crystal has no gap, or one of under 0.1 eV. Heat that electrons carry, which is most of a good metal's, is left out, and so is their scattering of phonons. In our test, InAs, InSb and black phosphorus, whose calculated gaps are under 0.1 eV, came within 13% of their measured conductivities. Cu, TiC and θ-TaN came within 15% of the lattice's part in published calculations that have that scattering, but W was 4 times as high. Al was about 2 to 3.5 times as high as published even without it.", "The strongest bonds set the cubic forces' share, which says little of a loosely held atom.", "The carriers' medians are weighted by the heat that each mode carries, and that of the free path needn't be the product of the other two. These medians follow whichever modes still carry the heat, so more scattering can raise them.", "Branches are counted from the lowest at each wavevector.", "The phonons' mesh has 6,137 wavevectors, and a listed mode's share of the heat is that of all its equivalent wavevectors together. The modes nearest Γ also stand for the longer waves that the mesh misses, so their shares, and those of the lowest frequencies, depend on the mesh.", "The grains' walls are taken to scatter every phonon.", "The heat capacity and the diffusivity too are the vibrations' alone.", "The supercells' electrons are smeared by 0.2 eV, which weakens any anomaly that comes from the Fermi surface.", "Wavevectors q are in the reciprocal axes of the conventional cell."], "structure": {"cell": {"a": 3.168, "c": 3.551}, "sites": [["Zr", "1a", 0, 0, 0], ["B", "2d", "1/3", "2/3", 0.5]], "relaxed_in": "r²SCAN", "starting_structure": "a measured one from the Crystallography Open Database"}, "values": {"conductivity_W_per_m_K": 38, "conductivity_by_axis_W_per_m_K": {"a": 41, "b": 41, "c": 33}, "isotopically_pure_conductivity_W_per_m_K": 47, "conductivity_in_100_nm_grains_W_per_m_K": 22, "lattice_thermal_diffusivity_mm2_per_s": 11, "isochoric_heat_capacity_MJ_per_m3_K": 3.55, "heat_carriers": {"median_free_path_nm": 76, "median_speed_km_per_s": 5.0, "median_lifetime_ps": 13, "percent_of_heat_capacity_that_carries_half_the_heat": 1.8}, "frequency_below_which_heat_is_carried_cm-1": {"50%": 156, "90%": 556}, "percent_of_heat_by_frequency_cm-1": {"0 to 100": 20, "100 to 200": 52, "200 to 300": 15, "300 to 400": 0, "400 to 500": 1, "500 to 600": 7, "600 to 700": 6, "over 700": 1}, "percent_of_heat_by_branch": {"1": 31, "2": 21, "3": 34, "4": 1, "5": 2, "6": 4, "7 to 9": 6}, "modes_that_carry_the_most_heat": [{"branch": 3, "at": "q = (1/19, 0, 1/17)", "equivalent_wavevectors": 12, "frequency_cm-1": 81, "speed_km_per_s": 9.2, "lifetime_ps": 25, "percent_of_heat": 2.4}, {"branch": 3, "at": "q = (1/19, 0, 0)", "equivalent_wavevectors": 6, "frequency_cm-1": 61, "speed_km_per_s": 9.3, "lifetime_ps": 34, "percent_of_heat": 1.9}, {"branch": 3, "at": "q = (0, 0, 1/17)", "equivalent_wavevectors": 2, "frequency_cm-1": 47, "speed_km_per_s": 8.5, "lifetime_ps": 140, "percent_of_heat": 1.9}, {"branch": 1, "at": "q = (1/19, 0, 1/17)", "equivalent_wavevectors": 12, "frequency_cm-1": 47, "speed_km_per_s": 5.5, "lifetime_ps": 50, "percent_of_heat": 1.6}, {"branch": 3, "at": "q = (1/19, 0, 2/17)", "equivalent_wavevectors": 12, "frequency_cm-1": 115, "speed_km_per_s": 8.3, "lifetime_ps": 26, "percent_of_heat": 1.6}, {"branch": 3, "at": "q = (1/19, 1/19, 1/17)", "equivalent_wavevectors": 12, "frequency_cm-1": 116, "speed_km_per_s": 8.4, "lifetime_ps": 23, "percent_of_heat": 1.5}, {"branch": 3, "at": "q = (0, 0, 3/17)", "equivalent_wavevectors": 2, "frequency_cm-1": 134, "speed_km_per_s": 7.0, "lifetime_ps": 220, "percent_of_heat": 1.4}, {"branch": 3, "at": "q = (2/19, 1/19, 1/17)", "equivalent_wavevectors": 24, "frequency_cm-1": 157, "speed_km_per_s": 7.1, "lifetime_ps": 15, "percent_of_heat": 1.3}], "heat_capacity_weighted_anharmonic_linewidth_percent_of_frequency": 0.84, "cubic_forces_at_classical_thermal_displacements_percent_of_harmonic": 15, "four_phonon_percent_of_heat_carrying_phonons_scattering": 4, "tunnelling_percent_of_conductivity": 0}, "ground_state": {"method": "r²SCAN", "program": "dft", "energy_above_hull_meV_per_atom": 0, "magnetic_order": "none"}, "notes_on_the_results": {"notes": ["The conductivity would be 6% higher without four-phonon scattering, and 8% lower in the relaxation-time approximation.", "Our own correction for the longest sound waves, which phono3py's mesh samples poorly, gives 5% of the conductivity.", "A separate calculation of its harmonic spectrum, by frozen waves, found no imaginary mode at its own wavevectors."]}, "run_times": {"this_property": ["Drawing of randomly displaced supercells: 1 s on 4 vCPUs (AMD EPYC).", "r²SCAN single point, 76 runs: from 3 s (18 atoms, 96 k-points) to 36 s (30 atoms, 168 k-points) on 16 vCPUs, summing to 13 min.", "r²SCAN single point, 6 runs: from 26 s (18 atoms, 84 k-points) to 31 s (21 atoms, 63 k-points) on 4 vCPUs (AMD EPYC), summing to 2.9 min.", "phono3py and FourPhonon, phonon Boltzmann transport with three-phonon scattering and randomly sampled four-phonon processes, after a fit of force constants to given forces (3 atoms, 6,137 three-phonon q-points): 4.6 min on 16 vCPUs (AMD EPYC).", "Together these used 4.9 vCPU-hours."]}}